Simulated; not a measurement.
{"film": "W", "face": "W(110)", "precursor": "WOF4", "co_reactants": ["(CH3)3CNH2"], "about": "A calculated cycle of thermal atomic layer deposition (ALD), in growth on one face of the film itself, so it says nothing of nucleation on another material. Its values are calculated, and use a measurement only where they say so. The precursor and the process may never have been tried, and volatility wasn't calculated. * marks an adsorbed species, (g) a gas and (s) a solid. Formulas show which atoms are joined, and no multiple bonds.", "caveat": "In rev-vdW-DF2's tests of this slab with Cl, CO and an adatom, a finer k-mesh than the energies' moved an energy of adsorption by up to 0.04 eV (2.1%), a wider cell (where the site was the same) by 0.010 eV (0.5%), and more held layers by 0.02 eV (0.8%), where the percentages are of those energies' mean size.", "series": ["Thermal ALD on W(110) with (CH3)3CNH2, in which the metal's precursor changes", "Thermal ALD on W(110) from WOF4, in which the co-reactant changes", "Thermal ALD from WOF4 and (CH3)3CNH2, in which the film or its face changes"], "conditions": "WOF4 at 10 Pa for 2 s, then (CH3)3CNH2 at 100 Pa for 10 s, each followed by 5 s in vacuum.", "method": {"slab": "The slab was cut from the crystal at rev-vdW-DF2's lattice (a = 3.172 Å), and is 6.7 Å thick, with its lowest 50% of atoms held.", "dft": "Plane-wave PAW DFT in our DFT code. Each adsorbed fragment and each step was calculated alone on a slab about 11 to 14 Å wide. Learned potentials proposed poses and paths, and rev-vdW-DF2 gave the structures and the adsorbates' harmonic vibrations. r²SCAN+rVV10, optB88-vdW and RPBE are single points on those. optB88-vdW is close kin to rev-vdW-DF2, so their agreement shows little. RPBE has no dispersion, and can leave a molecule unbound on those structures, which acts as a false barrier to its landing, so its kinetics means little for bulky precursors.", "network": "The steps were listed by rule: the loss of each ligand, the scissions of small fragments, chosen transfers of H and of ligands, and the ways to volatile products. A step outside that list may be faster. A metal complex or silane that any of our cycles doses is taken only in the pose in which it lands, even where a step makes it on the face. Some have a form that is lower by 0.2 to about 2 eV, so such a step can be far too slow. A larger ligand breaks down only by the one or two routes that a rough search with the learned potential PET-MAD found easiest, and takes H in one order. That choice matters: for one Ru precursor, adding other cycles' carbon fragments cut the growth 7 to 600 times, and the precursor's own deposition thousands of times.", "rates": "Harmonic transition-state theory, on the adsorbates' own modes less a saddle's lowest, with those under 50 cm⁻¹ raised to that, and ideal gases with their full entropy. There's no tunnelling, and equivalent paths count once. Diffusion and a molecule's landing in its adsorbed state are assumed to have no barrier. An atom joins or leaves a solid, with no barrier, as a bare adatom. On a flat face a lone one usually lies well above the solid, so the last ligand may leave more easily at a real step or island. A metal atom can also do so with one of the face's O, as at a kink, and in a further run with one halogen. Either can give etching, which may or may not be real. Where DFT's layers of a compound film's own elements, or of Al or Zn, gather into islands, atoms also pass straight between those and the solids, which can speed etching as well as growth, though a step's values are a lone adatom's. Other atoms first have to leave theirs.", "simulation": "Our own mean-field rate equations, with 15 sites a nm² and nothing fitted to measurements, ran from the clean face for up to 100 cycles. Residues can go on building up for thousands, so even a growth that isn't marked as still changing may later fall, or stop. By-products never return, one with a metal, Si or B but no C or H leaves no faster than its vapour pressure in that functional allows (where it isn't also a reactant, and the calculated solids and 100 Pa of O2 can make it up; RPBE's is often many powers of ten above the others', and can give false etching), and the face keeps its structure. In a cycle, residues stay on top and block the face, and a solid that their chemical potentials favour is only noted. The precursor was also run by itself, on the steps that all its cycles on this face share, and once more with its metal's carbides, nitrides, oxides and phosphides free to grow and one atomic layer of the film within reach. Any carbon of its own can also become graphite, with no barrier, in a third such run, and in no other. In those three its own O, and its N except on a nitride, are crowded as its other fragments are. No other solid has a surface of its own, so the model can miss the growth of an oxide that ends a real window. The cycles ended sooner only where they repeated exactly, or were very slow to integrate. Any others are marked as still changing if their deposit varied by over 5% plus 0.005 atoms a nm² in the last 30, unless they swing. A swing's mean can depend on the time steps. Bare foreign adatoms that are under 1e-20 a site name no solid, unless the face also holds islands of them, or bare carbon chains.", "crowding": "A fragment's binding weakens as in DFT's layers of it, or of one with the same two or more atoms other than H, and steeply beyond the densest, which a small cell can make too sharp for a large ligand. Any other, and NH3, is raised by the layer's spreading pressure times its van der Waals footprint, and if it's volatile by at most its binding. Any attraction in DFT's layers is left out, unless single atoms gather into islands. A gas with a calculated vapour pressure counts as volatile above 1e-4 Pa, a sharp switch that can itself start or stop the growth. Only this cycle's own layers lend their curves, so another cycle on this face may crowd the same fragment differently. A molecule that may lie on top of the layer takes almost no room, so one that evaporates slowly can pile up past a layer. A metal complex's saddle is raised as its reactants are, and any other by the mean of its two sides. There are no hydrogen bonds between unlike species, so NH3 and H2O are hindered too much. In 5678 of our rev-vdW-DF2 calculations of a fragment or a saddle in a layer of another, made after this rule was chosen, the mean rise was 0.52 eV, and 0.80 eV by this rule, whose mean error was 0.50 eV (77% of the rises' mean size). 40% of those layers were of O, CO, Cl or F, and 75% on pure metals. A full layer can jam, since a step's products need their whole size in it, which can give a false lack of growth. Growth can be very sensitive to those sizes: making one residue 7% smaller cut one cycle's a hundredfold, and giving fragments that differ only in H their own sizes, in place of one, moved some onsets by over 200 K, in several functionals alike. The model also assumes that H crowds only H, that bare metal atoms crowd only each other, that a co-reactant's own O, N, halogen, Si, B, Al or Zn species crowd only each other (but for O beside a halide or oxide precursor), and that all the rest crowd each other. In DFT's layers those groups do crowd each other. The assumption stands in for a real layer's defects and for reactions on top of it, so the groups' amounts can add up to more than a real face holds. One further run has a single group. Where a layer was calculated in two cells, and its lone fragment binds more strongly in the wider one than in the narrower, that gain is left out, as is any smaller repulsion."}, "checks_against_measurements": ["This model missed our pass mark against published processes (70% of each outcome right, and temperatures within 50 K, better than guessing their median and 75% in order). So did an earlier version, whose cases guided its changes. It ran at its own doses, on flat faces, and is fitted to no case, but wasn't built blind to any. Growth counted, self-limited or not, at any temperature that the paper tried, unless one foreign solid stayed favoured. The figures are rev-vdW-DF2's. Its new cases are too few for a pass. Of 6 processes that grew the metal, it grew it in 3, but all of those are just old cases with one more dose. In 6 that grew an oxide or a nitride, it grew no metal, but nothing else either. For 7 precursors, its temperatures of decomposition were a mean 219 K from the published ones (42% of the absolute temperature; +162 K with its sign), or 120 K (23%; +40 K) if their carbon can become graphite, against 85 K for guessing their median. Many of the published ones are only upper bounds, and one is disputed. On the old cases, which are no test of the changes, it grew the metal in 19 of the 24 that did (RPBE in 4, and rev-vdW-DF2 in 2 if every adsorbate crowds every other), and wrongly in 3 of the 11 that didn't. It was off by 78 K (16%; +58 K) in 18 lowest reported temperatures of growth, against 47 K for guessing, and by 267 K (50%; +255 K) in 8 of decomposition, or 126 K (24%; +37 K) with graphite, against 86 K. Temperatures outside 50 to 650 °C count as those ends, and without graphite 9 of the 15 precursors didn't decompose below 650 °C. Most of the processes that grew the metal burn the ligands of Ru, Rh or Ir, and none confirms the model's growth from a chloride, or of a silicide or an aluminide.", "The model also missed our pass mark on published processes for Co, Cu, Ni, Pt, W and four nitrides, with no silicide or aluminide among them. They were listed beforehand, but the model was then changed after runs on closely related cycles, and a few weren't calculated. In rev-vdW-DF2 it grew the metal in 13 of 15 that did (7 if every adsorbate crowds every other, and 4 in RPBE), though two of those were only a Cu precursor's own decomposition. The count stayed at 13 until more of nitrogen's steps were added, which made it 14, but that came after these results had been seen, so the gain is no test. It grew the metal in just 2 of 12 more that had been set aside as poorer tests. It grew a conducting nitride in 2 of 10 that did, and only from 450 °C. Of 28 that gave an oxide, another nitride or nothing, it wrongly grew the conductor in 11 (4 with that crowding), and nothing in 14. With O₂ or O₃ as the only co-reactant, all 12 processes of Co, Cu, Ni and W really gave oxides, but it gave the metal in 7. It was off by a mean 122 K (23% of the absolute temperature; +89 K with its sign) in 11 lowest reported temperatures of growth, most of all on the nitrides, against 79 K for guessing their median. In 11 temperatures of decomposition, many only bounds and none on Cu or Ni, it was off by 264 K (51%; +264 K), or 135 K (26%; +84 K) with graphite, against 66 K. Those figures count as 650 °C the 2 that didn't grow below that, and the 7 that didn't decompose (1 with graphite).", "Against the tabulated enthalpies of 26 whole reactions of 12 precursors (halides, carbonyls and RuO₄), for each molecule of precursor, the mean absolute error was 1.57 eV (47% of the mean size) in rev-vdW-DF2, 1.59 (47%) in r²SCAN+rVV10, 1.94 (57%) in optB88-vdW and 1.76 (52%) in RPBE. Every one was too far uphill in every method, so the methods' spread doesn't show this error. VASP repeated three of them in all but RPBE, and was a further 0.05 to 0.36 eV uphill (2% to 13% of the error). In rev-vdW-DF2, 93 differences between them of over 0.3 eV (5.1 on average) were 15% off, and 95% had the right sign. So rev-vdW-DF2 missed our pass mark (0.5 eV and 15%). For 3 that burn two precursors' ligands, the mean absolute error was 5.53 eV (8.9% of the mean size) in rev-vdW-DF2, 4.46 (7.1%) in r²SCAN+rVV10, 5.67 (9.1%) in optB88-vdW and 4.88 (7.8%) in RPBE. So rev-vdW-DF2 missed our pass mark (the same).", "Against 15 barriers of small molecules on Ru, Rh, Ir and NiAl, derived from measurements (three are those of functionals that match molecular beams, one of them RPBE), the mean absolute error was 0.41 eV (46% of the mean size) in rev-vdW-DF2, 0.50 (55%) in r²SCAN+rVV10, 0.35 (39%) in optB88-vdW and 0.16 (18%) in RPBE. On average rev-vdW-DF2 put the 7 from the gas 0.56 eV (77%) too low, the 5 splittings on the surface 0.29 eV (31%) too low and the 3 recombinations 0.28 eV (22%) too high. In rev-vdW-DF2, 29 differences between them of over 0.2 eV (0.87 on average) were 58% off, and 86% had the right sign. So rev-vdW-DF2 missed our pass mark (0.2 eV and 25%, with differences under 50% off and 85% right in sign). RPBE met it. Trends between faces are barely tested. No measured case had a halogen, a precursor or a large ligand, or was on Mo or a silicide.", "Against 9 binding energies of H, O and small molecules on Ru, Rh and Ir, derived from measurements, the mean absolute error was 0.33 eV (29% of the mean size) in rev-vdW-DF2, 0.49 (43%) in r²SCAN+rVV10, 0.33 (29%) in optB88-vdW and 0.29 (25%) in RPBE. In rev-vdW-DF2, all of them were too strong. RPBE's error is mostly that of NH₃ and two alkanes, which it binds too weakly or not at all. In rev-vdW-DF2, 7 differences between them of over 0.2 eV (0.61 on average) were 25% off, and 100% had the right sign. So rev-vdW-DF2 missed our pass mark (0.2 eV and 25%, with differences under 50% off and 85% right in sign). Trends between faces are barely tested. No measured case had a halogen, a precursor or a large ligand, or was on Mo or a compound."], "this_network": {"fragments": 104, "steps": {"with a saddle": 189, "with no saddle on their lowest proposed path": 1, "with an estimated top": 4, "dropped, since a fragment of theirs falls apart by itself": 1}, "layers": 17}, "how_steps_are_given": "Each functional's list is the reaction energy and the barrier (electronic, in eV), and log10 of the rate constant per second at 200, 300 and 400 °C. All are for the bare face, and count from reactants that lie apart, so crowding changes them. A rate is the constant times each reactant's coverage, and a landing's is for one site at its dose's pressure. The bonds and the prefactor are rev-vdW-DF2's, and the prefactor goes with the electronic barrier at 300 °C. The lists of fastest steps rank only scissions, chosen transfers and desorption, and not additions or most other reverse steps, which may be faster.", "cycle": {"simulation": "rev-vdW-DF2's at 650 °C", "outcome": "self-limited growth", "its last cycle's balance for each W atom, to two figures, without traces but with side reactions, which an endless supply of gas can make huge": "28 WOF4(g) + (CH3)3CNH2(g) → W(s) + 13 WF6(g) + 2.1 WF5(g) + 0.15 WOF3(g) + 12 WO2F2(g) + 4.1 CO(g) + 5.7 H2(g) + 0.52 N2(g)", "route": "One closed route along that cycle's net flows, for one unit of W. Others run beside it, so its net reaction needn't be the balance.", "net": {"reaction": "3 WOF4(g) + 3/4 (CH3)3CNH2(g) → W(s) + 2 WF6(g) + 3 CO(g) + 33/8 H2(g) + 3/8 N2(g)", "electronic energy, and free energy at 200, 300 and 400 °C with each gas at 1 bar, in eV": {"rev-vdW-DF2": [7.66, 3.14, 2.4, 1.66], "r²SCAN+rVV10": [8.15, 3.64, 2.9, 2.16], "optB88-vdW": [7.58, 3.07, 2.33, 1.59], "RPBE": [7.53, 3.02, 2.28, 1.53]}, "agreement": "The functionals agree on the sign at 300 °C, where they differ by up to 0.62 eV, or 25% of its mean size.", "by_other_methods": {"about": "Enthalpy at 298 K, partly from measurement. The gases and the solid's free atoms are in each method, in Gaussians, with rev-vdW-DF2's vibrations. The atoms condense by their elements' measured enthalpies of sublimation (CRC Handbook, 2000), and a compound forms from its elements in rev-vdW-DF2. It has no spin–orbit coupling, whose lowering of a heavy atom would put deposition further downhill. No rate or simulation uses it. Against the tabulated enthalpies of 12 reductions of gaseous halides and oxides by H₂, the mean absolute error was 0.46 eV (20% of the mean size) in ωB97M-V, 0.55 (23%) in ωB97M(2) and 0.35 (15%) in CCSD(T). So ωB97M-V missed our pass mark (0.5 eV and 15%). On the 26 reactions by which the slabs' methods were checked, the mean absolute error was 0.72 eV (21% of the mean size) in ωB97M-V, 0.85 (25%) in ωB97M(2) and 0.32 (9.4%) in CCSD(T). On the 3 that burn ligands, the mean absolute error was 1.68 eV (2.7% of the mean size) in ωB97M-V, 1.68 (2.7%) in ωB97M(2) and 0.32 (2.1%) in CCSD(T) (on the 1 that gave a value). No scored case had Rh or Ir.", "enthalpy_at_25_°C_eV": {"CCSD(T)": 5.92, "ωB97M-V": 5.37, "ωB97M(2)": 6.33}}}, "doses": [{"dose": "WOF4", "sum": "3 WOF4(g) + 3/4 C2* → W(s) + 2 WF6(g) + 3/2 CO(g) + 3/2 O*", "steps": [{"step": "WOF4(g) → WOF4*", "times": "3", "rev-vdW-DF2": [-2.87, 0.0, 3.7, 3.6, 3.6], "r²SCAN+rVV10": [-3.4, 0.0, 3.7, 3.6, 3.6], "optB88-vdW": [-2.9, 0.0, 3.7, 3.6, 3.6], "RPBE": [-1.44, 0.0, 3.7, 3.6, 3.6]}, {"step": "WOF4* → WF4* + O*", "times": "2", "rev-vdW-DF2": [-0.96, 0.14, 11.0, 11.2, 11.4], "r²SCAN+rVV10": [-1.1, 0.08, 11.6, 11.7, 11.8], "optB88-vdW": [-0.94, 0.15, 10.8, 11.1, 11.3], "RPBE": [-0.91, 0.2, 10.4, 10.7, 11.0], "bonds_at_the_saddle": "W–O 2.47 Å", "log10_prefactor": 12.5}, {"step": "WOF4* → WOF3* + F*", "rev-vdW-DF2": [-0.76, 0.15, 11.4, 11.7, 11.9], "r²SCAN+rVV10": [-0.8, 0.19, 11.0, 11.4, 11.6], "optB88-vdW": [-0.76, 0.14, 11.5, 11.7, 11.9], "RPBE": [-0.79, 0.07, 12.3, 12.4, 12.5], "bonds_at_the_saddle": "W–F 2.90 Å", "log10_prefactor": 13.0}, {"step": "WOF3* → WF3* + O*", "rev-vdW-DF2": [-0.46, 0.67, 5.6, 6.8, 7.7], "r²SCAN+rVV10": [-0.56, 0.66, 5.6, 6.8, 7.7], "optB88-vdW": [-0.42, 0.68, 5.4, 6.7, 7.5], "RPBE": [-0.39, 0.72, 5.0, 6.3, 7.2], "bonds_at_the_saddle": "W–O 2.79 Å", "log10_prefactor": 12.6}, {"step": "WF3* → WF2* + F*", "rev-vdW-DF2": [-0.03, 0.67, 6.2, 7.4, 8.3], "r²SCAN+rVV10": [-0.02, 0.72, 5.6, 6.9, 7.9], "optB88-vdW": [-0.03, 0.66, 6.3, 7.5, 8.4], "RPBE": [0.12, 0.59, 7.0, 8.1, 8.8], "bonds_at_the_saddle": "W–F 2.92 Å", "log10_prefactor": 13.3}, {"step": "WF2* → WF* + F*", "rev-vdW-DF2": [0.23, 0.71, 5.9, 7.2, 8.1], "r²SCAN+rVV10": [0.23, 0.79, 5.0, 6.5, 7.5], "optB88-vdW": [0.23, 0.71, 5.9, 7.2, 8.2], "RPBE": [0.08, 0.51, 8.1, 9.0, 9.7], "bonds_at_the_saddle": "W–F 2.59 Å", "log10_prefactor": 13.5}, {"step": "C2* → 2 C*", "times": "3/4", "rev-vdW-DF2": [0.17, 1.89, -6.3, -2.8, -0.4], "r²SCAN+rVV10": [0.07, 1.94, -6.9, -3.3, -0.8], "optB88-vdW": [0.24, 1.89, -6.3, -2.8, -0.4], "RPBE": [0.37, 1.86, -6.0, -2.6, -0.2], "bonds_at_the_saddle": "C–C 2.04 Å", "log10_prefactor": 13.8}, {"step": "WF* → W* + F*", "rev-vdW-DF2": [0.62, 0.96, 2.4, 4.1, 5.4], "r²SCAN+rVV10": [0.65, 1.06, 1.3, 3.2, 4.6], "optB88-vdW": [0.61, 0.93, 2.6, 4.4, 5.6], "RPBE": [0.86, 1.13, 0.5, 2.6, 4.1], "bonds_at_the_saddle": "W–F 3.23 Å", "log10_prefactor": 12.5}, {"step": "WF4* + F* → WF5*", "times": "2", "rev-vdW-DF2": [0.54, 0.82, 2.9, 4.5, 5.5], "r²SCAN+rVV10": [0.55, 0.82, 2.9, 4.5, 5.5], "optB88-vdW": [0.55, 0.83, 2.9, 4.4, 5.5], "RPBE": [0.55, 0.9, 2.1, 3.8, 5.0], "bonds_at_the_saddle": "W–F 2.09 Å", "log10_prefactor": 11.7}, {"step": "WF5* + F* → WF6*", "times": "2", "rev-vdW-DF2": [1.99, 1.99, -7.1, -3.3, -0.6], "r²SCAN+rVV10": [2.14, 2.14, -8.7, -4.6, -1.7], "optB88-vdW": [1.86, 1.86, -5.7, -2.1, 0.4], "RPBE": [1.49, 1.49, -2.4, 0.1, 1.9], "bonds_at_the_saddle": "W–F 2.18 Å", "log10_prefactor": 14.2}, {"step": "WF6* → WF6(g)", "times": "2", "rev-vdW-DF2": [1.14, 1.14, 3.7, 5.6, 7.0], "r²SCAN+rVV10": [1.62, 1.62, -1.5, 1.4, 3.4], "optB88-vdW": [1.32, 1.32, 1.8, 4.1, 5.7], "RPBE": [0.17, 0.17, 13.0, 13.1, 13.1], "log10_prefactor": 15.7}, {"step": "C* + O* → CO*", "times": "3/2", "rev-vdW-DF2": [1.85, 2.49, -13.0, -8.4, -5.2], "r²SCAN+rVV10": [2.06, 2.76, -15.9, -10.8, -7.2], "optB88-vdW": [1.81, 2.45, -12.6, -8.0, -4.9], "RPBE": [1.53, 2.36, -11.6, -7.2, -4.2], "bonds_at_the_saddle": "C–O 1.88 Å", "log10_prefactor": 13.5}, {"step": "CO* → CO(g)", "times": "3/2", "rev-vdW-DF2": [-5.1, -1.4, 1.2], "r²SCAN+rVV10": [2.33, 2.33, -8.1, -3.9, -1.0], "optB88-vdW": [1.95, 1.95, -4.0, -0.5, 1.9], "RPBE": [1.52, 1.52, 0.5, 3.2, 5.1], "log10_prefactor": 16.6}, {"step": "W* → W(s)", "reaction_energy_eV": {"rev-vdW-DF2": -1.3, "r²SCAN+rVV10": -1.36, "optB88-vdW": -1.22, "RPBE": -1.2}}]}, {"dose": "(CH3)3CNH2", "sum": "3/4 (CH3)3CNH2(g) + 3/2 O* → 3/2 CO(g) + 33/8 H2(g) + 3/8 N2(g) + 3/4 C2*", "steps": [{"step": "(CH3)3CNH2(g) → (CH3)3CNH2*", "times": "3/4", "rev-vdW-DF2": [-1.41, 0.0, 5.0, 4.9, 4.9], "r²SCAN+rVV10": [-1.6, 0.0, 5.0, 4.9, 4.9], "optB88-vdW": [-1.46, 0.0, 5.0, 4.9, 4.9], "RPBE": [-0.43, 0.0, 4.7, 4.2, 3.8]}, {"step": "(CH3)3CNH2* → CH3C(CH2)(CH3)NH2* + H*", "times": "3/4", "rev-vdW-DF2": [-0.66, 0.59, 7.3, 8.1, 8.7], "r²SCAN+rVV10": [-0.83, 0.58, 7.4, 8.2, 8.8], "optB88-vdW": [-0.55, 0.68, 6.3, 7.3, 8.1], "RPBE": [-0.38, 0.79, 5.1, 6.4, 7.2], "bonds_at_the_saddle": "C–H 1.50 Å", "log10_prefactor": 13.3}, {"step": "CH3C(CH2)(CH3)NH2* → CH3C(CH)(CH3)NH2* + H*", "times": "3/4", "rev-vdW-DF2": [-0.73, 0.48, 9.4, 10.0, 10.5], "r²SCAN+rVV10": [-0.89, 0.46, 9.6, 10.2, 10.7], "optB88-vdW": [-0.65, 0.57, 8.4, 9.2, 9.8], "RPBE": [-0.62, 0.61, 8.0, 8.9, 9.6], "bonds_at_the_saddle": "C–H 1.51 Å", "log10_prefactor": 14.3}, {"step": "CH3C(CH)(CH3)NH2* → CH3C(C)(CH3)NH2* + H*", "times": "3/4", "rev-vdW-DF2": [-0.72, 0.24, 11.4, 11.8, 12.0], "r²SCAN+rVV10": [-0.89, 0.24, 11.4, 11.8, 12.0], "optB88-vdW": [-0.69, 0.25, 11.3, 11.6, 11.9], "RPBE": [-0.77, 0.25, 11.3, 11.6, 11.8], "bonds_at_the_saddle": "C–H 1.63 Å", "log10_prefactor": 13.8}, {"step": "CH3C(C)(CH3)NH2* → CH3C(C)CH3* + NH2*", "times": "3/4", "rev-vdW-DF2": [-0.57, 0.83, 5.5, 6.9, 7.9], "r²SCAN+rVV10": [-0.58, 0.83, 5.4, 6.9, 7.9], "optB88-vdW": [-0.59, 0.82, 5.5, 6.9, 7.9], "RPBE": [-0.51, 0.93, 4.4, 6.0, 7.2], "bonds_at_the_saddle": "C–N 1.96 Å", "log10_prefactor": 14.2}, {"step": "CH3C(C)CH3* → CH3C(C)CH2* + H*", "times": "3/4", "rev-vdW-DF2": [-0.7, 0.48, 8.7, 9.3, 9.8], "r²SCAN+rVV10": [-0.88, 0.4, 9.4, 10.0, 10.4], "optB88-vdW": [-0.57, 0.57, 7.6, 8.5, 9.1], "RPBE": [-0.53, 0.63, 7.1, 8.0, 8.7], "bonds_at_the_saddle": "C–H 1.44 Å", "log10_prefactor": 13.5}, {"step": "CH3C(C)CH2* → CH3C(C)CH* + H*", "times": "3/4", "rev-vdW-DF2": [-0.56, 0.4, 10.4, 10.9, 11.3], "r²SCAN+rVV10": [-0.77, 0.4, 10.3, 10.9, 11.3], "optB88-vdW": [-0.49, 0.43, 10.1, 10.7, 11.1], "RPBE": [-0.58, 0.38, 10.6, 11.1, 11.5], "bonds_at_the_saddle": "C–H 1.53 Å", "log10_prefactor": 14.4}, {"step": "CH3C(C)CH* → CH3CC* + CH*", "times": "3/4", "rev-vdW-DF2": [-1.24, 0.39, 8.7, 9.4, 9.9], "r²SCAN+rVV10": [-1.44, 0.39, 8.7, 9.4, 9.9], "optB88-vdW": [-1.21, 0.42, 8.4, 9.1, 9.7], "RPBE": [-1.23, 0.49, 7.7, 8.6, 9.2], "bonds_at_the_saddle": "C–C 1.84 Å", "log10_prefactor": 12.8}, {"step": "CH3CC* → CH2CC* + H*", "times": "3/4", "rev-vdW-DF2": [0.13, 0.71, 6.6, 7.7, 8.5], "r²SCAN+rVV10": [0.05, 0.73, 6.4, 7.6, 8.4], "optB88-vdW": [0.18, 0.8, 5.7, 6.9, 7.8], "RPBE": [0.23, 0.84, 5.2, 6.6, 7.5], "bonds_at_the_saddle": "C–H 1.62 Å", "log10_prefactor": 14.0}, {"step": "CH2CC* → CHCC* + H*", "times": "3/4", "rev-vdW-DF2": [-0.29, 0.8, 6.0, 7.3, 8.1], "r²SCAN+rVV10": [-0.48, 0.72, 6.8, 7.9, 8.7], "optB88-vdW": [-0.18, 0.92, 4.7, 6.2, 7.2], "RPBE": [-0.15, 0.94, 4.5, 6.0, 7.1], "bonds_at_the_saddle": "C–H 1.43 Å", "log10_prefactor": 14.3}, {"step": "CHCC* → C2* + CH*", "times": "3/4", "rev-vdW-DF2": [-1.25, 0.34, 9.8, 10.4, 10.8], "r²SCAN+rVV10": [-1.45, 0.34, 9.8, 10.4, 10.8], "optB88-vdW": [-1.28, 0.33, 9.9, 10.5, 10.9], "RPBE": [-1.31, 0.34, 9.8, 10.4, 10.8], "bonds_at_the_saddle": "C–C 1.90 Å", "log10_prefactor": 13.4}, {"step": "NH2* → NH* + H*", "times": "3/4", "rev-vdW-DF2": [-0.98, 0.58, 9.0, 9.8, 10.3], "r²SCAN+rVV10": [-1.17, 0.51, 9.7, 10.3, 10.8], "optB88-vdW": [-0.92, 0.66, 8.1, 9.0, 9.7], "RPBE": [-0.89, 0.66, 8.2, 9.1, 9.7], "bonds_at_the_saddle": "N–H 1.23 Å", "log10_prefactor": 14.8}, {"step": "CH* → C* + H*", "times": "3/2", "rev-vdW-DF2": [0.11, 1.28, 0.6, 2.8, 4.4], "r²SCAN+rVV10": [0.01, 1.27, 0.7, 2.9, 4.4], "optB88-vdW": [0.17, 1.33, 0.1, 2.3, 4.0], "RPBE": [0.25, 1.32, 0.2, 2.5, 4.1], "bonds_at_the_saddle": "C–H 1.58 Å", "log10_prefactor": 14.1}, {"step": "NH* → H* + N*", "times": "3/4", "rev-vdW-DF2": [-0.22, 1.24, 1.7, 3.7, 5.2], "r²SCAN+rVV10": [-0.34, 1.28, 1.3, 3.4, 4.9], "optB88-vdW": [-0.2, 1.29, 1.2, 3.3, 4.8], "RPBE": [-0.24, 1.24, 1.7, 3.7, 5.2], "bonds_at_the_saddle": "N–H 1.36 Å", "log10_prefactor": 14.7}, {"step": "C* + O* → CO*", "times": "3/2", "values": "as above"}, {"step": "CO* → CO(g)", "times": "3/2", "values": "as above"}, {"step": "2 H* → H2*", "times": "33/8", "rev-vdW-DF2": [1.03, 1.07, 2.5, 4.6, 6.0], "r²SCAN+rVV10": [1.21, 1.23, 0.6, 3.0, 4.8], "optB88-vdW": [1.0, 1.05, 2.8, 4.7, 6.1], "RPBE": [1.01, 1.06, 2.7, 4.7, 6.1], "bonds_at_the_saddle": "H–H 1.05 Å", "log10_prefactor": 14.0}, {"step": "H2* → H2(g)", "times": "33/8", "rev-vdW-DF2": [0.43, 0.43, 10.3, 11.0, 11.5], "r²SCAN+rVV10": [0.58, 0.58, 8.8, 9.7, 10.4], "optB88-vdW": [0.37, 0.37, 11.0, 11.5, 11.9], "RPBE": [0.25, 0.25, 12.2, 12.6, 12.8], "log10_prefactor": 14.8}, {"step": "2 N* → N2*", "times": "3/8", "rev-vdW-DF2": [2.17, 2.52, -13.3, -8.6, -5.3], "r²SCAN+rVV10": [2.31, 2.74, -15.6, -10.6, -7.0], "optB88-vdW": [2.24, 2.54, -13.4, -8.8, -5.5], "RPBE": [2.15, 2.49, -12.9, -8.3, -5.1], "bonds_at_the_saddle": "N–N 1.79 Å", "log10_prefactor": 13.5}, {"step": "N2* → N2(g)", "times": "3/8", "rev-vdW-DF2": [1.7, 1.7, -1.6, 1.5, 3.6], "r²SCAN+rVV10": [2.02, 2.02, -5.1, -1.4, 1.2], "optB88-vdW": [1.55, 1.55, 0.0, 2.8, 4.8], "RPBE": [0.9, 0.9, 6.9, 8.5, 9.7], "log10_prefactor": 16.4}]}]}, "competing_reactions": {"fastest_steps_of_each_reactant_and_ligand": {"WOF4*": [{"step": "WOF4* → WOF3* + F*", "values": "as above"}, {"step": "WOF4* → WF4* + O*", "values": "as above"}, {"step": "WOF4* + H* → WOF3* + HF*", "note": "Its top is the highest of several saddles.", "rev-vdW-DF2": [0.85, -7.9, -4.2, -1.6], "r²SCAN+rVV10": [1.02, 2.15, -9.0, -5.0, -2.3], "optB88-vdW": [0.88, 2.11, -8.6, -4.7, -2.0], "RPBE": [0.65, 2.21, -9.6, -5.6, -2.8], "bonds_at_the_saddle": "W–F 2.18 Å, F–H 1.16 Å", "log10_prefactor": 13.8}, {"step": "WOF4* → WOF4(g)", "rev-vdW-DF2": [2.87, 2.87, -12.5, -7.3, -3.7], "r²SCAN+rVV10": [3.4, 3.4, -18.1, -12.0, -7.7], "optB88-vdW": [2.9, 2.9, -12.8, -7.6, -3.9], "RPBE": [1.44, 1.44, 2.7, 5.2, 7.0], "log10_prefactor": 17.9}], "(CH3)3CNH2*": [{"step": "(CH3)3CNH2* → CH3C(CH2)(CH3)NH2* + H*", "values": "as above"}, {"step": "(CH3)3CNH2* → (CH3)3CNH2(g)", "rev-vdW-DF2": [1.41, 1.41, 2.7, 5.2, 6.9], "r²SCAN+rVV10": [1.6, 1.6, 0.7, 3.5, 5.5], "optB88-vdW": [1.46, 1.46, 2.2, 4.7, 6.5], "RPBE": [0.43, 0.43, 13.0, 13.1, 13.1], "log10_prefactor": 17.6}, {"step": "(CH3)3CNH2* + O* → CH3C(CH2)(CH3)NH2* + OH*", "rev-vdW-DF2": [0.62, 1.44, -2.0, 0.5, 2.2], "r²SCAN+rVV10": [0.57, 1.48, -2.3, 0.2, 1.9], "optB88-vdW": [0.72, 1.53, -2.9, -0.3, 1.5], "RPBE": [0.91, 1.7, -4.7, -1.8, 0.3], "bonds_at_the_saddle": "C–H 1.50 Å, H–O 1.16 Å", "log10_prefactor": 13.2}]}, "the_precursor_alone": {"about": "One dose and purge of the precursor on the clean face at 400 °C, in rev-vdW-DF2's simulation.", "gases_given_off_less_taken_up_per_nm2": {"WOF4(g)": -49, "WF6(g)": 26, "WO2F2(g)": 18, "WF5(g)": 0.071}, "left_on_each_nm2": {"O*": 13, "F*": 0.09}, "doubt": "For its gases to leave at 400 °C, the model's crowding has to weaken their binding: WO2F2's by at least 1.2 eV. On a real face they may stay, or react in another way.", "one_of_its_routes": "WOF4(g) → 1/2 WF6(g) + 1/2 WO2F2(g)", "steps": [{"step": "WOF4(g) → WOF4*", "values": "as above"}, {"step": "WOF4* → WF4* + O*", "times": "1/2", "values": "as above"}, {"step": "WOF4* → WOF3* + F*", "times": "1/2", "values": "as above"}, {"step": "WOF3* → WOF2* + F*", "times": "1/2", "rev-vdW-DF2": [0.15, 0.78, 4.7, 6.2, 7.2], "r²SCAN+rVV10": [0.18, 0.82, 4.3, 5.8, 6.9], "optB88-vdW": [0.15, 0.77, 4.8, 6.2, 7.2], "RPBE": [0.14, 0.76, 5.0, 6.4, 7.4], "bonds_at_the_saddle": "W–F 2.53 Å", "log10_prefactor": 13.0}, {"step": "WF4* + F* → WF5*", "times": "1/2", "values": "as above"}, {"step": "WF5* + F* → WF6*", "times": "1/2", "values": "as above"}, {"step": "WF6* → WF6(g)", "times": "1/2", "values": "as above"}, {"step": "WOF2* + O* → WO2F2*", "times": "1/2", "rev-vdW-DF2": [0.53, 0.8, 4.1, 5.6, 6.6], "r²SCAN+rVV10": [0.55, 0.81, 4.0, 5.5, 6.5], "optB88-vdW": [0.56, 0.8, 4.1, 5.6, 6.6], "RPBE": [0.66, 0.78, 4.3, 5.8, 6.8], "bonds_at_the_saddle": "W–O 2.71 Å", "log10_prefactor": 12.6}, {"step": "WO2F2* → WO2F2(g)", "times": "1/2", "rev-vdW-DF2": [3.74, 3.74, -21.5, -14.7, -9.9], "r²SCAN+rVV10": [4.34, 4.34, -27.9, -20.0, -14.4], "optB88-vdW": [3.7, 3.7, -21.0, -14.3, -9.6], "RPBE": [2.24, 2.24, -5.5, -1.5, 1.3], "log10_prefactor": 18.2}]}, "by_thermodynamics": {"about": "Each reactant's most favourable overall reaction by itself or with the film, whatever its rate, among the calculated solids and this network's gases, by rev-vdW-DF2's free energy at 300 °C.", "WOF4": "none", "(CH3)3CNH2": {"reaction": "6 W(s) + (CH3)3CNH2(g) → W2N(s) + 4 WC(s) + 11/2 H2(g)", "electronic energy, and free energy at 200, 300 and 400 °C with each gas at 1 bar, in eV": {"rev-vdW-DF2": [-0.35, -3.87, -4.34, -4.81], "r²SCAN+rVV10": [0.3, -3.22, -3.69, -4.16], "optB88-vdW": [-0.29, -3.8, -4.27, -4.75], "RPBE": [1.54, -1.97, -2.44, -2.92]}, "agreement": "The functionals agree on the sign at 300 °C, where they differ by up to 1.90 eV, or 52% of its mean size."}}, "decomposition_in_the_gas": {"method": "Single points in Gaussian bases in our DFT code, on PBE0-D3(BJ) structures, for the single steps that a search with the learned potential OrbMol-v2 found likeliest. Saddles have transition-state theory's rates, and bonds that break without one a ceiling, from rejoining at every collision. The rates are for 10 Pa of the vapour in 100 Pa of N2, and are forward ones alone, so less is lost where the products rejoin. Surfaces, chains and routes of several steps aren't counted, and can be far faster. Against 5 measured rates of silanes' and aluminium alkyls' eliminations at high pressure, the rates were off by a mean factor of 18.1 in ωB97M-V, 19.8 in PBE0-D3(BJ) and 86.0 in r²SCAN-D4. As free-energy barriers, in ωB97M-V, 8 differences between them of over 0.2 eV (0.68 on average) were 29% off, and 100% had the right sign. So ωB97M-V missed our pass mark (tenfold, with differences under 50% off and 85% right in sign). No transition metal's rate was checked, nor the slowing at low pressure. These rates aren't in the simulation.", "WOF4": {"fastest_at_400_°C": "WOF4 → WOF3 + F", "log10 of a ceiling on the calculated channels' forward rate per second at 200, 300 and 400 °C": {"ωB97M-V": [-39.7, -29.6, -22.5], "PBE0-D3(BJ)": [-39.5, -29.4, -22.4], "r²SCAN-D4": [-42.5, -31.9, -24.5], "ωB97M(2)": [-40.7, -30.4, -23.2], "CCSD(T)": [-40.8, -30.5, -23.3]}}, "(CH3)3CNH2": {"fastest_at_400_°C": "(CH3)3CNH2 → CH3C(CH3)NH2 + CH3", "log10 of a ceiling on the calculated channels' forward rate per second at 200, 300 and 400 °C": {"ωB97M-V": [-17.9, -11.6, -7.0], "PBE0-D3(BJ)": [-16.1, -9.9, -5.6], "r²SCAN-D4": [-13.8, -7.9, -3.9], "ωB97M(2)": [-18.6, -12.3, -7.6], "CCSD(T)": [-18.3, -11.8, -7.1]}}}}, "simulated_growth": {"about": "Simulated every 25 °C. Growth is the metal's atoms a nm² in the last cycle, and counts from 0.15. It's unlimited, as in chemical vapour deposition, if it's over 30 or if a dose of the precursor by itself still deposits over a quarter as much after 200 to 1,900 s of it, on the shared steps, which lack any traps or routes that this cycle's add. That deposit may then still be changing, by tenfold or more. What one reactant deposits otherwise is named at about that share, and etching is a net loss of the metal. Such rates assume an endless supply of gas. Self-limited growth needn't be saturated, since the cycle may clear the residues that stop a reactant by itself. A window is where growth is self-limited, the metal's share of the deposit is within 9 at.% of the film's, the precursor doesn't go on depositing with its residues, and no foreign solid is named. One is named only if it's favoured at the end of every dose (in unlimited growth, of the precursor's), among the elements and the incomplete set of compounds, nearly all binary, that were calculated. The face also has to hold over one atom a nm² of each of its foreign elements, even if only in whole ligands, so a solid may be favoured within a window too. Of several, the one that gains most for each of its atoms is named, though another may be more stable. All four functionals put every checked deposition from a halide, a carbonyl or RuO4 too far uphill, by about half of its enthalpy's mean size, so a lack of growth, or etching, may be false even where they agree.", "doubt": "WO2F2 leaves as fast as its vapour pressure in the model allows at 200 to 250 °C in r²SCAN+rVV10; 175 to 200 °C in optB88-vdW. That rate is an upper bound, and the pressure can be several powers of ten off, so any etching, onset or end of growth there is unsure. Up to 400 °C the film is etched as WO2F2 in only some functionals (400 °C in RPBE), so that may be their error. Near or below the simulated amounts of O*, DFT's layers rebuild the face or react, so their saturation is unsure, and a real face may go on reacting.", "rev-vdW-DF2": {"outcomes": {"50 to 200 °C": "no growth of W", "225 °C": "no growth of W, with solid C favoured", "250 to 600 °C": "no growth of W", "625 °C": "etching", "650 °C": "self-limited growth"}, "°C": [100, 150, 200, 250, 300, 350, 400], "W in a cycle": [0, 0.011, 0, 0, 0, 0, 0], "W from the precursor alone": [0, 0.013, 0.026, 0, 0, 0, 0], "still_changing_in_the_last_cycle": "175 °C", "at_400_°C_where_the_cycles_give_no_growth": {"left_on_each_nm2": {"O*": 13, "F*": 0.25}}}, "r²SCAN+rVV10": {"outcomes": {"50 to 450 °C": "no growth of W", "475 to 500 °C": "no growth of W, with solid WO2 favoured", "525 to 650 °C": "no growth of W, with solid W17O47 favoured"}, "°C": [100, 150, 200, 250, 300, 350, 400], "W in a cycle": [0, 0, 0, 0, 0, 0, 0], "W from the precursor alone": [0, 0, 0.024, 0.0093, 0, 0, 0], "at_400_°C_where_the_cycles_give_no_growth": {"left_on_each_nm2": {"O*": 14, "F*": 0.098}}}, "optB88-vdW": {"outcomes": {"50 to 550 °C": "no growth of W", "575 to 600 °C": "etching", "625 to 650 °C": "self-limited growth"}, "°C": [100, 150, 200, 250, 300, 350, 400], "W in a cycle": [0, 0.01, 0, 0, 0, 0, 0], "W from the precursor alone": [0, 0.0091, 0.025, 0, 0, 0, 0], "still_changing_in_the_last_cycle": "175 °C", "at_400_°C_where_the_cycles_give_no_growth": {"left_on_each_nm2": {"O*": 13, "F*": 0.34}}}, "RPBE": {"outcomes": {"50 to 375 °C": "no growth of W", "400 to 650 °C": "etching"}, "°C": [100, 150, 200, 250, 300, 350, 400], "W in a cycle": [0, 0.0066, 0, 0, 0, -0.026, -0.23], "W from the precursor alone": [0, 0.025, 0.019, 0, 0, -0.017, -0.23], "at_375_°C_where_the_cycles_give_no_growth": {"left_on_each_nm2": {"O*": 9.6}}}, "rev-vdW-DF2, if every adsorbate crowds every other": {"50 to 600 °C": "no growth of W", "625 to 650 °C": "etching"}, "rev-vdW-DF2, if a metal atom can join or leave the film with one halogen, as at a kink": {"50 to 575 °C": "no growth of W", "600 to 625 °C": "etching", "650 °C": "self-limited growth"}}, "one_simulated_cycle": {"about": "Cycle 17 of rev-vdW-DF2's simulation at 650 °C, on each nm². Only the largest amounts are given.", "doses": [{"dose": "WOF4", "gases_given_off_less_taken_up": {"WOF4(g)": -160, "WF6(g)": 73, "WO2F2(g)": 67, "CO(g)": 12, "WF5(g)": 12, "WOF3(g)": 0.86, "WF4(g)": 0.074}, "left_after_its_purge": {"O*": 11, "N*": 7.0, "F*": 0.077}}, {"dose": "(CH3)3CNH2", "gases_given_off_less_taken_up": {"H2(g)": 32, "CO(g)": 11, "(CH3)3CNH2(g)": -5.8, "N2(g)": 2.9, "HF(g)": 0.076}, "left_after_its_purge": {"N*": 7.0, "C2*": 5.7, "C*": 0.45}}]}, "simulated_window_up_to_400_°C": {"rev-vdW-DF2": "none", "r²SCAN+rVV10": "none", "optB88-vdW": "none", "RPBE": "none", "agreement": "No functional has one.", "rev-vdW-DF2, if every adsorbate crowds every other": "none", "rev-vdW-DF2, if a metal atom can join or leave the film with one halogen, as at a kink": "none", "solids_within_a_cycle": "At 650 °C rev-vdW-DF2 favours solid WC after (CH3)3CNH2, by 0.24 eV an atom. The model keeps such atoms on top, for another dose to remove, so a real film may be less pure, or that solid."}}